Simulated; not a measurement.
{"formula": "TiP", "space_group": "P6_3/mmc", "property": "electron–phonon coupling and superconductivity", "method": {"name": "Harmonic phonons and their coupling to the electrons by linear response in r²SCAN, without spin–orbit coupling, and then the isotropic Eliashberg equations, with an assumed μ* of 0.13, the conventional value (arXiv:cond-mat/9604124), which we take at the phonons' root mean square energy", "program": "dft", "known_error": "In our tests on 39 superconductors it gave 0.3 to 5.5 times the measured transition temperature, and typically 1.3 times, on 20 its λ was typically 1.5 times the value inferred from experiment, and a few metals that hardly superconduct, or don't, got transitions of up to 12 K."}, "notes": ["The mesh of phonons stands for a supercell 12 Å wide. The electrons' smearing of 0.4 eV, with which the phonons were calculated, can hide a weak charge-density wave. For the sums over the Fermi surface, the phonons and their coupling were interpolated onto a much denser mesh.", "With an eighth of the points on the mesh for the Fermi surface, λ comes out within 1%. The full mesh's density of states is within 3% of the converged one. The phonons' own mesh wasn't refined. At q = (0, 0, 0.5) and q = (0.5, 0, 0.5) in the reciprocal axes of the cell that is given, where a distortion would double the primitive cell, the phonons are merely interpolated, so an instability there could be missed.", "A transition temperature of zero means that none was found down to 0.1 K."], "caution": "The crystal's structure or ground state is in some doubt; see the notes after the results.", "values": {"electron_phonon_coupling_lambda": 0.18, "lambda_by_the_element_that_moves": {"Ti": 0.11, "P": 0.07}, "three_lowest_branches_share_of_lambda_percent": 15, "most_strongly_coupled_share_of_the_zone_that_gives_half_of_lambda_percent": 35, "superconducting_temperature_K": 0.0, "superconducting_temperature_at_other_mu_star_K": {"0.10": 0, "0.16": 0}, "superconducting_temperature_anisotropic_K": 0.0, "sommerfeld_coefficient_with_phonon_enhancement_mJ_per_K2_per_mol_of_formula_units": 2.2, "states_of_both_spins_at_fermi_level_per_eV_per_atom": 0.39, "plasma_energy_eV": 2.9, "root_mean_square_fermi_speed_1e6_m_per_s": 0.35, "coupling_weighted_logarithmic_mean_phonon_energy_meV": 29, "coupling_weighted_root_mean_square_phonon_energy_meV": 33, "lambda_times_mean_square_phonon_energy_meV2": 190, "phonon_energy_below_which_half_of_lambda_lies_meV": 28, "highest_phonon_energy_meV": 52}, "structure": {"cell": {"a": 3.498, "c": 11.677}, "sites": [["Ti", "4f", "1/3", "2/3", 0.6165], ["P", "2a", 0, 0, 0], ["P", "2c", "1/3", "2/3", 0.25]], "relaxed_in": "r²SCAN", "starting_structure": "a calculated one from the Materials Project"}, "ground_state": {"method": "r²SCAN", "program": "dft", "energy_above_hull_meV_per_atom": 0, "magnetic_order": "none"}, "notes_on_the_results": {"notes": ["The remaining notes are on the crystal's structure and ground state.", "Learned potentials relaxed some other structures of this formula and put them higher, and DFT didn't calculate them, so one may still be lower."]}, "run_times": {"this_property": ["r²SCAN single point, 2 runs (8 atoms): 8 s (98 k-points) and 16 s (980 k-points) on 4 vCPUs (Intel Xeon).", "r²SCAN relaxation (8 atoms, 484 k-points, 2 steps): 15 s on 4 vCPUs (Intel Xeon).", "r²SCAN DFPT electron–phonon coupling with its ground state, Boltzmann resistivity and Eliashberg equations (8 atoms, 432 k-points, 16-point q-mesh, 8,192-point fine k- and q-mesh): 10 min on 60 vCPUs (Intel Xeon).", "Together these used 11 vCPU-hours."]}}